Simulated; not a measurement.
{"formula": "Ba2Ga4SnGe3", "space_group": "P-4m2", "property": "relaxed structure and formation energy", "method": {"name": "r²SCAN", "program": "dft", "known_error": "On alloys and other crystals with few anions or none in our tests, it missed measured formation enthalpies by 0.05 eV per atom and volumes by 1.5% on average. Its competing phases and elements may have used any of our builds. Put on one zero, their energies agreed within 0.13 meV per atom in nine of ten, but about one magnetic run in fifty ended in another state."}, "notes": ["A learned potential took the relaxation's first steps, and DFT finished it. No distortion of lower symmetry was looked for, except any that an order of spins or orbitals brings, so the crystal may be unstable against one.", "The values with spin–orbit coupling rest on a further run, with no atom moved. All the others leave it out.", "The hull is built from a list of measured and predicted phases of these elements, in the same method. Most of those were relaxed by a learned potential and then loosely by DFT, which in a few left the potential's cell as it was.", "The states at the Fermi level are averaged over about 0.1 eV.", "A label such as Ga1 counts that element's sites, in the structure's order.", "Our list of phases has no other structure of this formula, so none was compared.", "r²SCAN puts grey tin, the reference for Sn, about 0.1 eV per atom too far below white tin, the metal (against the real difference in Mehl et al., arXiv:2010.07168). So a metal's formation energy can be about 0.1 eV too high for each Sn atom, as our fit to measured intermetallics also finds, with a wide scatter. That changes its energy above the hull only where elemental Sn is a competing phase."], "values": {"formation_energy_eV_per_atom": -0.391, "energy_above_hull_meV_per_atom": 92, "cohesive_energy_eV_per_atom": 3.42, "band_gap_eV": 0.0, "states_at_fermi_level_per_eV_per_atom": 0.32, "unenhanced_sommerfeld_coefficient_mJ_per_K2_per_mol_of_atoms": 0.77, "density_g_per_cm3": 6.13, "volume_Å3_per_atom": 24.1, "magnetic_order": "none", "formation_energy_with_spin_orbit_eV_per_atom": -0.392, "band_gap_with_spin_orbit_eV": 0.0, "states_at_fermi_level_with_spin_orbit_per_eV_per_atom": 0.32, "dimensions_of_bonding": 3, "is_polar": false, "nearest_neighbours_Å": {"Ga–Ge": 2.58, "Ga–Sn": 2.76, "Ba–Ga": 3.46}, "neighbours": {"Ba": "9 Ga (4 at 3.46, 4 at 3.70 and 1 at 3.86 Å), 2 Sn at 3.56 Å and 7 Ge (2 at 3.56, 1 at 3.62 and 4 at 3.69 Å)", "Ga1 and Ga2": "4 Ge at 2.71 Å, 4 Ga at 3.46 Å and 4 Ba at 3.46 Å", "Ga3": "3 Ge (1 at 2.58 and 2 at 2.76 Å), 2 Sn at 2.76 Å and 5 Ba (4 at 3.70 and 1 at 3.86 Å)", "Sn": "4 Ga at 2.76 Å, 4 Ge at 3.46 Å and 4 Ba at 3.56 Å", "Ge1": "4 Ga at 2.76 Å, 4 Sn at 3.46 Å and 4 Ba at 3.56 Å", "Ge2": "5 Ga (1 at 2.58 and 4 at 2.71 Å) and 5 Ba (1 at 3.62 and 4 at 3.69 Å)"}, "lowest_mixture_of_other_formulas": [{"formula": "BaGa2Ge2", "space_group": "Pnma", "share_of_atoms": 0.75, "formation_energy_eV_per_atom": -0.49, "structure_is_by_analogy": true}, {"formula": "BaGa4", "space_group": "I4/mmm", "share_of_atoms": 0.125, "formation_energy_eV_per_atom": -0.509, "structure_is_from": "the Materials Project"}, {"formula": "BaSn2", "space_group": "P-3m1", "share_of_atoms": 0.075, "formation_energy_eV_per_atom": -0.696, "structure_is_from": "the Materials Project"}, {"formula": "Sn", "share_of_atoms": 0.05}], "energy_above_that_mixture_meV_per_atom": 92}, "structure": {"cell": {"a": 4.895, "c": 10.057}, "sites": [["Ba", "2g", 0, 0.5, 0.2434], ["Ga", "1a", 0, 0, 0], ["Ga", "1b", 0.5, 0.5, 0], ["Ga", "2g", 0, 0.5, 0.6277], ["Sn", "1c", 0.5, 0.5, 0.5], ["Ge", "1d", 0, 0, 0.5], ["Ge", "2g", 0, 0.5, 0.8838]], "relaxed_in": "r²SCAN", "before_relaxation": {"source": "a calculated one from the Alexandria database", "space_group": "P-4m2", "cell": {"a": 4.937, "c": 10.188}, "sites": [["Ba", "2g", 0, 0.5, 0.2441], ["Ga", "1a", 0, 0, 0], ["Ga", "1b", 0.5, 0.5, 0], ["Ga", "2g", 0, 0.5, 0.6295], ["Sn", "1c", 0.5, 0.5, 0.5], ["Ge", "1d", 0, 0, 0.5], ["Ge", "2g", 0, 0.5, 0.8852]]}}, "notes_on_the_results": {"notes": ["The formation energy is relative to bcc Ba, α-Ga, grey Sn and diamond Ge.", "No moments survive from a start with parallel spins."]}, "run_times": {"relaxation_and_ground_state": ["The learned potential PET-MAD, first guess at the structure, which DFT may not use (10 atoms): 17 s on 4 vCPUs (Intel Xeon).", "r²SCAN single point, 4 runs (10 atoms): from 11 s (128 k-points, light settings) to 24 s (384 k-points) on 4 vCPUs (AMD EPYC), summing to 70 s.", "r²SCAN relaxation (10 atoms, 192 k-points, 5 steps): 10 s on 16 vCPUs (AMD EPYC).", "r²SCAN single point with band energies (10 atoms, 192 k-points, bands at 121 k-points): 19 s on 16 vCPUs (AMD EPYC).", "r²SCAN single point with density of states (10 atoms, 72 k-points, 576-point k-mesh for the density of states): 28 s on 4 vCPUs (AMD EPYC).", "r²SCAN+SOC single point with density of states (10 atoms, 72 k-points, 576-point k-mesh for the density of states): 30 s on 16 vCPUs (AMD EPYC).", "Together these used 23 vCPU-minutes."]}}